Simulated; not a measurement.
{"formula": "Rb3TiCl4F2", "space_group": "I4/mmm", "property": "orbital make-up of the electronic states", "method": {"name": "r²SCAN+U+rVV10 (U = 1.4 eV on Ti), with Löwdin's projections of the states", "program": "our DFT code", "known_error": "In our tests on eleven compounds of Cr to Ni, VASP's U, which acts on other orbitals than our DFT code's, gave the d states 1 to 9 points more of the valence edge, in one made the lowest empty state another band's, and moved the d states' centre up by up to 0.4 eV and the anion's p down by up to 0.6 in the five where those were compared, while another choice of orbitals often changes a share by 10 to 60% of itself."}, "notes": ["Our DFT code projects the states on free atoms' orbitals, made orthogonal by Löwdin's method, and our own script averages over energy, so counts and shares are approximate.", "A shell's centre is the mean energy of the middle 80% of its filled states, over all its element's atoms, and its marks are the means around their 10% and 90% points. Its count includes its share of the bonds, so a formally empty shell has one too.", "What a shell has below the lowest energy that is counted, as in the 2s bands of N, O and F, is left out, so its count can be short.", "Energies are from the valence-band top, and states are counted down to −12 eV, or −17 for Rb 4p. A shell may have gaps between its marks, so its centre is a mean and needn't be a level. Weight in a distant band can pull a mark far out, and the centre too.", "The U lowers the filled states of the shell that it acts on and raises the empty ones, so these figures depend on its size.", "The shares of the highest filled and the lowest empty state are means over any states that are degenerate with them. Those within 0.3 eV can differ, since a flatter band nearby can outweigh that state.", "The rest of the states lies in shells that aren't named, such as most elements' outer s, or in no orbital, as between the atoms. Most metals' empty p shells aren't projected on, so their neighbours' counts and shares take in part of that weight.", "These states are calculated without spin–orbit coupling, which would split Rb 4p.", "The remaining notes are on the crystal's structure and ground state.", "In our tests on five chlorides and bromides, the gap in r²SCAN with a U was up to 1.5 eV too narrow. We have tested no fluoride, whose gap may be several eV too narrow.", "r²SCAN+U+rVV10 can choose the wrong magnetic order, or give one to a crystal that really has none.", "A U can give moments to a compound with one d electron that really has none, as it does the metal SrVO₃, and VO₂, whose ions really pair."], "caution": "The crystal's structure or ground state is in some doubt; see the notes after the results.", "structure": {"cell": {"a": 7.837, "c": 8.944}, "sites": [["Rb", "2a", 0, 0, 0], ["Rb", "4d", 0, 0.5, 0.25], ["Ti", "2b", 0, 0, 0.5], ["Cl", "8h", 0.2756, 0.2756, 0], ["F", "4e", 0, 0, 0.2917]], "relaxed_in": "r²SCAN+U+rVV10 (U = 1.4 eV on Ti)", "starting_structure": "a calculated one, made by putting other elements into a structure from the Materials Project or the Crystallography Open Database and relaxing it with the learned potential PET-OMat"}, "values": {"filled_shells": {"Rb 4p": {"electrons_per_atom": 6.0, "centre_eV": -10.59, "lower_mark_eV": -10.9, "upper_mark_eV": -10.0}, "Ti 3d": {"electrons_per_atom": 2.1, "centre_eV": -2.69, "lower_mark_eV": -5.4, "upper_mark_eV": 0.0}, "Cl 3p": {"electrons_per_atom": 5.7, "centre_eV": -2.98, "lower_mark_eV": -4.1, "upper_mark_eV": -2.4}, "F 2p": {"electrons_per_atom": 5.6, "centre_eV": -4.81, "lower_mark_eV": -5.7, "upper_mark_eV": -3.8}}, "shares_within_0.3_eV_of_the_valence_band_top_percent": {"Ti 3d": 82, "Cl 3p": 16, "the rest": 2}, "shares_within_0.3_eV_of_the_conduction_band_bottom_percent": {"Ti 3d": 86, "F 2p": 8, "Cl 3p": 2, "the rest": 3}, "shares_of_the_highest_filled_state_percent": {"Ti 3d": 81, "Cl 3p": 17, "the rest": 2}, "shares_of_the_lowest_empty_state_percent": {"Ti 3d": 86, "F 2p": 8, "Cl 3p": 2, "the rest": 5}}, "ground_state": {"method": "r²SCAN+U+rVV10", "program": "our DFT code", "energy_above_hull_meV_per_atom": 20, "magnetic_order": "antiferromagnetic", "kind_of_order_is_decided_in_this_method": false}, "notes_on_the_results": {"notes": ["The highest energy at which Rb 4p holds most of the states is −9.96 eV, and the next band begins 3.85 eV above that.", "The remaining notes are on the crystal's structure and ground state.", "The magnetic order is undecided, since the lowest states are too close to rank with confidence. The spins lie 7.1 Å or more apart and hardly couple, so they would be paramagnetic at all but the lowest temperatures.", "The gap depends on the order: in r²SCAN+U+rVV10 and on the same k-points, another state, with a net moment of 1.0 μB per formula unit, has a gap that is 0.06 eV narrower.", "The electrons with a U may settle in several states, and this is the lowest that a search found in this cell."]}, "run_times": {"this_property": ["Our DFT code, r²SCAN+U+rVV10 single point with density of states (20 atoms, 48 k-points, 320-point k-mesh for the density of states, spin-polarised): 68 s on 16 vCPUs (Intel Xeon)."]}}